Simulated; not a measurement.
{"material": "Pca2₁ ZrO₂(100) on Im-3m Nb(100)", "what": "A dielectric film's permittivity, and the inverse capacitance of its ideal interface, calculated in r²SCAN+rVV10", "check_against_measurements": "The interface capacitance from this method failed its check against measurements, so it is only an ideal, abrupt interface's and shouldn't be taken for a real device's. On six measured capacitors it did worse than guessing, being about 60 m²/F too low for two of amorphous Al₂O₃, for which sapphire stood in, and from 7 too low to 9 too high for the others. The permittivities were far better than guessing, but also missed the bars that were set beforehand: the static one through a few crystals with soft modes, and the electronic one narrowly.", "cell": {"method": "Both lattices are from r²SCAN+rVV10 in VASP, and the electrode is strained to fit the film. This is the pair's smallest fit, whose faces needn't be those that would grow. The learned potential PET-MAD, with D3's dispersion, relaxed 32 placings and chose the endings and how the two lie. r²SCAN+rVV10 in our DFT code then relaxed the stack to 0.01 eV/Å, within any symmetry that it nearly had, and with the electrode's last 3 Å held where that potential left it. The DFT runs have no spin. It wasn't searched for unstable modes, and nothing tests whether the two would react.", "film": {"bulk_lattice_lengths_A": [5.272, 5.064, 5.085], "atoms": 108, "thickness_between_outer_atoms_A": 23.4, "plane_at_the_interface_before_relaxing": "2 O"}, "electrode": {"bulk_lattice_lengths_A": [3.294, 3.294, 3.294], "atoms": 30, "thickness_between_outer_atoms_A": 8.4, "plane_at_the_interface_before_relaxing": "5 Nb", "strain_in_the_plane": "−2.4% and −2.8%"}, "shortest_distance_across": "2.03 Å, from the electrode's Nb to the film's O"}, "definitions": "The permittivity is along the film's normal. For a film of thickness t, 1/C per area is t/(ε ε₀) plus this one interface's inverse capacitance, and a capacitor's other interface adds its own. t counts from where the film would begin if all its atoms had the density of its middle, and each Å by which that plane is moved into the film adds 11.29/ε m²/F. A negative value only means that the film acts thinner than t. The added oxide thickness is the same quantity in Å of SiO₂. The electrode's imperfect screening is included. A small part of that, the Fermi level's rise within its bands, was worked out from its levels outside the program. Here t counts from 1.36 Å above the electrode's highest atom. Our DFT code's own output counts t from the input's dielectric_boundary, midway between the two sides, and lacks that small part, so it prints another value.", "with_relaxed_ions": {"method": "r²SCAN+rVV10, on 4×4 k-points with 0.15 eV of Gaussian smearing. A charged sheet over the film draws in 3×10¹² electrons per cm², and the values come from a straight line through the potential's change in the film. The ions relax in its field, at 0 K, with the film free along its normal and in shear but clamped in its plane. Constant forces cancel those that the first relaxation left.", "program": "Our DFT code (PAW, 500 eV)", "known_error": "The permittivity was a median of 4% from measurements at room temperature, on 39 crystals, but four of the five measured above 30 came out 18 to 110% too high. The inverse capacitance failed its check, and in trials on about 40 stacks a thicker film, a tighter relaxation or an electrode's finer k-mesh moved it by up to 0.8 m²/F, but for one that then fell into another structure.", "warnings": ["Some of these results are doubtful; see the notes after them."], "errors_from_the_lines_bend_and_any_leak_alone": {"permittivity": 0.3, "inverse_capacitance_m2_per_F": 0.09}, "static_permittivity": 20.9, "inverse_interface_capacitance_m2_per_F": -0.3, "added_oxide_thickness_A": -0.1, "notes_on_the_results": {"warnings": ["The gate stack's results may be inaccurate because the permittivity varies by 1.3% near the middle of the film. Use a thicker film of one material."]}}, "with_frozen_ions": {"method": "r²SCAN+rVV10, on 4×4 k-points with 0.15 eV of Gaussian smearing. A charged sheet over the film draws in 3×10¹² electrons per cm², and the values come from a straight line through the potential's change in the film. The ions are frozen.", "program": "Our DFT code (PAW, 500 eV)", "known_error": "The permittivity was 5% too high on average, against 36 measured crystals. This inverse capacitance wasn't compared with measurements. A k-mesh twice as fine moved it by up to 0.3 m²/F on ten electrodes. VASP repeated it within 0.5 on five of the six stacks that had a value in both codes.", "errors_from_the_lines_bend_and_any_leak_alone": {"permittivity": 0.03, "inverse_capacitance_m2_per_F": 0.2}, "electronic_permittivity": 4.9, "inverse_interface_capacitance_m2_per_F": -2.0, "added_oxide_thickness_A": -0.7}, "bulk_crystal": {"method": "The dielectric response of the film's bulk crystal in r²SCAN+rVV10, along the film's normal, at 0 K and in a fixed cell", "program": "our DFT code", "known_error": "Against measurements, the electronic value was 5% too high on average (41 crystals). The static one was a median of 5% off (43), but up to 60% too high where a mode is soft, and over three times too high in rutile.", "pressure_at_this_lattice_GPa": -0.3, "static_permittivity": 21.5, "electronic_permittivity": 4.96}, "structure": {"about": "As relaxed above. The first 108 atoms are the film's.", "cell_in_the_plane_A": [[5.064, 5.085], [-5.064, 5.085]], "symbols": "O O Zr Zr O O O O Zr Zr O O O O Zr Zr O O O O Zr Zr O O O O Zr Zr O O O O Zr Zr O O O O Zr Zr O O O O Zr Zr O O O O Zr Zr O O O O Zr Zr O O O O Zr Zr O O O O Zr Zr O O O O Zr Zr O O O O Zr Zr O O O O Zr Zr O O O O Zr Zr O O O O Zr Zr O O O O Zr Zr O O Nb Nb Nb Nb Nb Nb Nb Nb Nb Nb Nb Nb Nb Nb Nb Nb Nb Nb Nb Nb Nb Nb Nb Nb Nb Nb Nb Nb Nb Nb", "positions_A": "0.06 8.87 39.29; -2.52 6.18 39.11; 1.25 2.50 38.35; -1.20 4.98 38.20; 2.75 3.45 37.48; 0.12 1.22 37.25; 0.13 3.75 36.68; -2.28 5.92 36.39; -1.19 7.57 35.74; -3.83 5.01 35.47; 2.26 3.30 34.84; -0.12 6.29 34.48; -0.14 8.83 34.10; -2.81 5.81 33.70; 1.21 2.49 33.10; -1.17 5.02 32.80; 2.88 3.24 32.22; 0.19 1.20 31.78; 0.20 3.74 31.50; -2.18 5.77 31.03; -1.17 7.57 30.46; -3.86 5.02 30.15; 2.22 3.22 29.59; -0.16 6.28 29.11; -0.16 8.83 28.87; -2.85 5.75 28.38; 1.20 2.48 27.83; -1.16 5.02 27.51; 2.89 3.21 26.95; 0.20 1.20 26.48; 0.20 3.74 26.23; -2.17 5.75 25.75; -1.16 7.57 25.19; -3.85 5.02 24.87; 2.23 3.23 24.29; -0.16 6.28 23.82; -0.16 8.82 23.59; -2.83 5.77 23.11; 1.20 2.47 22.55; -1.15 5.03 22.22; 2.84 3.23 21.58; 0.17 1.17 21.30; 0.22 3.72 20.89; -2.18 5.82 20.46; -1.14 7.57 19.88; -3.83 4.99 19.65; 2.39 3.31 18.70; -0.12 6.29 18.55; -0.11 8.82 18.25; -2.88 5.74 17.81; 0.89 2.10 17.17; -1.13 5.17 16.93; 1.74 3.61 15.98; -0.55 0.91 16.27; 0.06 3.78 39.29; 2.54 6.18 39.11; 1.25 7.59 38.35; 3.86 4.98 38.20; -2.31 3.45 37.48; 0.12 6.30 37.25; 0.13 8.84 36.68; 2.78 5.92 36.39; -1.19 2.49 35.74; 1.23 5.01 35.47; -2.80 3.30 34.84; -0.12 1.21 34.48; -0.14 3.74 34.10; 2.25 5.81 33.70; 1.21 7.57 33.10; 3.89 5.02 32.80; -2.19 3.24 32.22; 0.19 6.29 31.77; 0.20 8.83 31.50; 2.88 5.77 31.03; -1.17 2.48 30.47; 1.21 5.02 30.15; -2.85 3.21 29.59; -0.16 1.20 29.12; -0.16 3.74 28.87; 2.21 5.75 28.38; 1.20 7.57 27.83; 3.90 5.02 27.51; -2.17 3.21 26.96; 0.20 6.28 26.46; 0.20 8.83 26.24; 2.89 5.75 25.75; -1.17 2.47 25.19; 1.20 5.02 24.87; -2.85 3.20 24.32; -0.15 1.19 23.87; -0.16 3.74 23.58; 2.21 5.77 23.12; 1.20 7.56 22.54; 3.87 5.01 22.25; -2.19 3.26 21.68; 0.20 6.28 21.17; 0.19 8.81 20.95; 2.85 5.75 20.49; -1.18 2.46 19.93; 1.23 4.98 19.50; -2.81 3.24 19.04; -0.04 1.23 18.81; -0.18 3.74 18.15; 2.30 5.82 17.85; 1.32 7.57 17.29; 3.46 4.37 16.97; -2.28 3.52 16.27; 0.52 6.17 15.92; 2.16 6.91 6.00; -1.89 3.86 7.55; 2.17 6.91 9.23; -1.92 3.86 10.97; 2.16 6.85 12.67; -1.89 3.72 14.28; -0.88 5.89 6.00; 0.14 7.93 7.55; -0.87 5.91 9.22; 0.15 7.91 10.96; -0.93 5.88 12.60; -0.02 7.60 14.43; 3.18 3.86 6.00; 4.19 5.90 7.55; 3.18 3.86 9.22; 4.22 5.88 10.98; 3.23 3.93 12.65; -0.60 0.86 14.25; 0.14 2.84 6.00; 1.15 4.88 7.55; 0.14 2.85 9.21; 1.14 4.89 11.00; 0.17 2.84 12.56; 0.94 4.81 14.39; -3.91 4.87 6.00; -2.90 6.91 7.55; -3.92 4.88 9.21; -2.87 6.94 10.96; -3.87 4.85 12.64; -2.77 7.29 14.37"}, "run_times": ["structure search with the learned potential PET-MAD and D3 (138 atoms): 266 s on 16 vCPUs (AMD EPYC).", "r²SCAN+rVV10 relaxation of the stack in our DFT code (138 atoms): 832 s on 16 vCPUs (AMD EPYC).", "r²SCAN+rVV10 gating of the stack with frozen ions in our DFT code (138 atoms): 447 s on 32 vCPUs (AMD EPYC).", "r²SCAN+rVV10 gating of the stack with relaxed ions in our DFT code (138 atoms): 2,374 s on 60 vCPUs (Intel Xeon).", "r²SCAN+rVV10 dielectric response of the bulk crystal in our DFT code (12 atoms): 41 s on 16 vCPUs (AMD EPYC)."]}